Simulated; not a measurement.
{"formula": "BaZr2O5", "space_group": "C2/m", "property": "electric field gradients and quadrupole couplings", "method": {"name": "r²SCAN", "program": "dft", "known_error": "In our tests on 74 crystals, 83 quadrupole couplings of various elements lay typically 10% from the measured ones, and within 25% four times in five, though small ones can be far off."}, "notes": ["The gradients are for atoms at rest. Vzz is the tensor's principal value of largest size. A coupling is the size of eQVzz/h, for the isotope's tabulated quadrupole moment Q (Stone, IAEA, INDC(NDS)-0833, 2021). A site's number counts its element's sites in the structure's order.", "The remaining notes are on the crystal's structure and ground state.", "The gap in r²SCAN is typically 20 to 30% too narrow, by our tests."], "caution": "Some of these results are doubtful; see the notes after them.", "values": {"sites": {"Ba1": {"Vzz_1e21_V_per_m2": 11.4, "asymmetry": 0.21, "isotope": "137Ba", "quadrupole_coupling_size_MHz": 64.8, "highest_NQR_line_MHz": 32.6}, "Ba2": {"Vzz_1e21_V_per_m2": 12.7, "asymmetry": 0.7, "isotope": "137Ba", "quadrupole_coupling_size_MHz": 72.5, "highest_NQR_line_MHz": 39.1}, "Zr1": {"Vzz_1e21_V_per_m2": -7.08, "asymmetry": 0.8, "isotope": "91Zr", "quadrupole_coupling_size_MHz": 30.1, "highest_NQR_line_MHz": 8.23}, "Zr2": {"Vzz_1e21_V_per_m2": -1.82, "asymmetry": 0.61, "isotope": "91Zr", "quadrupole_coupling_size_MHz": 7.75, "highest_NQR_line_MHz": 2.19}, "Zr3": {"Vzz_1e21_V_per_m2": 12.6, "asymmetry": 0.71, "isotope": "91Zr", "quadrupole_coupling_size_MHz": 53.7, "highest_NQR_line_MHz": 14.9}, "O1": {"Vzz_1e21_V_per_m2": 2.44, "asymmetry": 0.65, "Vzz_axis": "at 88° to its shortest bond (to Zr)", "isotope": "17O", "quadrupole_coupling_size_MHz": 1.51, "highest_NQR_line_MHz": 0.424}, "O2": {"Vzz_1e21_V_per_m2": -1.58, "asymmetry": 0.36, "Vzz_axis": "along b (towards a neighbouring Zr)", "isotope": "17O", "quadrupole_coupling_size_MHz": 0.981, "highest_NQR_line_MHz": 0.287}, "O3": {"Vzz_1e21_V_per_m2": -1.71, "asymmetry": 0.07, "Vzz_axis": "at 85° to its shortest bond (to Zr)", "isotope": "17O", "quadrupole_coupling_size_MHz": 1.06, "highest_NQR_line_MHz": 0.317}, "O4": {"Vzz_1e21_V_per_m2": -1.41, "asymmetry": 0.98, "isotope": "17O", "quadrupole_coupling_size_MHz": 0.87, "highest_NQR_line_MHz": 0.231}, "O5": {"Vzz_1e21_V_per_m2": 1.86, "asymmetry": 0.96, "Vzz_axis": "at 86° to its shortest bond (to Zr)", "isotope": "17O", "quadrupole_coupling_size_MHz": 1.15, "highest_NQR_line_MHz": 0.307}, "O6": {"Vzz_1e21_V_per_m2": -1.99, "asymmetry": 0.15, "Vzz_axis": "towards a neighbouring Zr", "isotope": "17O", "quadrupole_coupling_size_MHz": 1.23, "highest_NQR_line_MHz": 0.368}, "O7": {"Vzz_1e21_V_per_m2": 2.3, "asymmetry": 0.86, "Vzz_axis": "at 88° to its shortest bond (to Zr)", "isotope": "17O", "quadrupole_coupling_size_MHz": 1.42, "highest_NQR_line_MHz": 0.385}, "O8": {"Vzz_1e21_V_per_m2": -0.35, "asymmetry": 0.18, "Vzz_axis": "towards a neighbouring Zr", "isotope": "17O", "quadrupole_coupling_size_MHz": 0.216, "highest_NQR_line_MHz": 0.064}}}, "structure": {"cell": {"a": 18.38, "b": 4.127, "c": 9.874, "beta": 102.17}, "sites": [["Ba", "2a", 0, 0, 0], ["Ba", "4i", 0.1494, 0, 0.5028], ["Zr", "4i", 0.2924, 0, 0.1292], ["Zr", "4i", 0.3421, 0, 0.8159], ["Zr", "4i", 0.4624, 0, 0.2915], ["O", "2d", 0, 0.5, 0.5], ["O", "4i", 0.0379, 0, 0.7231], ["O", "4i", 0.1765, 0, 0.1629], ["O", "4i", 0.2377, 0, 0.8991], ["O", "4i", 0.2983, 0, 0.6196], ["O", "4i", 0.35, 0, 0.3198], ["O", "4i", 0.3873, 0, 0.0617], ["O", "4i", 0.4497, 0, 0.8111]], "relaxed_in": "r²SCAN", "starting_structure": "a guess, made by putting other elements into another crystal's structure, and relaxing or resizing it with learned potentials"}, "ground_state": {"method": "r²SCAN", "program": "dft", "energy_above_hull_meV_per_atom": 88, "magnetic_order": "none"}, "notes_on_the_results": {"notes": ["By Löwdin's projections, O1's p orbital along the axis of Vzz holds 1.65 electrons, and the two across it 1.66 each on average; O6's p orbital along the axis of Vzz holds 1.66 electrons, and the two across it 1.65 each on average; O7's p orbital along the axis of Vzz holds 1.64 electrons, and the two across it 1.68 each on average. These counts move charge from anions to cations, so they compare only between sites with like neighbours, and to about 0.03 electron. In our tests an imbalance of under 0.2 electron followed the gradient poorly.", "Where the asymmetry is near 1, Vzz's sign and axis say little."]}, "run_times": {"this_property": ["r²SCAN single point with electric field gradients (24 atoms, 120 k-points): 9 s on 16 vCPUs (AMD EPYC).", "r²SCAN single point (24 atoms, 120 k-points): 15 s on 16 vCPUs (AMD EPYC).", "Together these used 6.4 vCPU-minutes."]}}